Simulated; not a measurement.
{"formula": "Ti2RhPd9", "space_group": "P4/mmm", "property": "magnetic ground state among collinear orders", "method": {"name": "r²SCAN", "program": "dft", "known_error": "On metals with no moment on V to Ni or in an f shell in our tests, it told rightly whether a magnet has a net moment or is an antiferromagnet in 4 of 7, gave moments to 7 of 18 that have no magnetic order, and made weak magnets' moments several times too large. Its competing phases and elements may have used any of our builds. Put on one zero, their energies agreed within 0.13 meV per atom in nine of ten, but about one magnetic run in fifty ended in another state."}, "notes": ["The moments are spins alone, and a site's is that within a sphere whose radius is about 0.4 of its atom's shortest bond.", "A label such as Pd4 counts that element's sites, in the structure's order.", "r²SCAN can give a metal moments that are too large, or that the real one lacks, and can choose the wrong order."], "caution": "Some of these results are doubtful; see the notes after them.", "structure": {"cell": {"a": 3.898, "c": 11.666}, "sites": [["Ti", "2g", 0, 0, 0.3294], ["Rh", "1a", 0, 0, 0], ["Pd", "1c", 0.5, 0.5, 0], ["Pd", "2e", 0, 0.5, 0.5], ["Pd", "2h", 0.5, 0.5, 0.3353], ["Pd", "4i", 0, 0.5, 0.1716]], "relaxed_in": "r²SCAN", "starting_structure": "a calculated one from the Alexandria database"}, "values": {"magnetic_order": "antiferromagnetic", "kind_of_order_is_decided_in_this_method": true, "net_moment_μB_per_formula_unit": 0.0, "site_moments_μB": {"Rh": [1.03, -1.03], "Pd4": [0.03, -0.03, 0.0]}, "list_of_orders": [{"order": "the ground state's order (spins opposed in half of the Rh–Rh pairs at 3.90 Å and none at 11.67 Å)", "energy_meV_per_magnetic_atom": -34}, {"order": "spins opposed in half of the Rh–Rh pairs at 3.90 Å and all at 11.67 Å", "energy_meV_per_magnetic_atom": -32}, {"order": "spins opposed in none of the Rh–Rh pairs at 3.90 Å and all at 11.67 Å", "energy_meV_per_magnetic_atom": -3.6}, {"order": "parallel spins (0.5 μB on Rh)", "energy_meV_per_magnetic_atom": 0}, {"order": "spins opposed in all of the Rh–Rh pairs at 3.90 Å and all at 11.67 Å (0.5 μB on Rh)", "energy_meV_per_magnetic_atom": 2.6}]}, "ground_state": {"method": "r²SCAN", "program": "dft", "energy_above_hull_meV_per_atom": 73}, "notes_on_the_results": {"notes": ["By their coarse meshes of k-points, the list's energies can be several meV off.", "Spins are opposed in half of the Rh–Rh pairs at 3.90 Å and in all at 5.51 Å. The spins form alternating (100) layers, 3.9 Å apart.", "This is the lowest state found from eight collinear starts. The list's distances and energies, per Rh, are from rougher runs with fewer k-points, on the structure relaxed from parallel spins. With the two compared states relaxed and with the full k-points, this state lies 24 meV per Rh below the state without moments. The list leaves out further states, from +2.6 up.", "The ground state leaves out spin–orbit coupling, which is strong on Rh, and can change or remove the moments, and with them the order and any gap."]}}